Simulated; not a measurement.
{"formula": "CeEuPt2Ge4", "space_group": "Amm2", "property": "Bader charges", "method": {"name": "r²SCAN, with Bader's analysis of the density", "program": "our DFT code", "known_error": "In our tests on over 100 crystals, our DFT code's and VASP's mean charges of an element differed by 0.01 e in the median, and by about 0.3 e at most, in perchlorates, where our DFT code's match a calculation with all the electrons."}, "notes": ["Sites are numbered by element in the order of the structure's list, and are given only where an element's atoms differ by 0.05 e or more.", "A Bader charge is not an oxidation state: in a salt it's usually smaller, and in an alloy it also counts how the atoms share the space.", "Our own script averages the atoms' charges, and gives any maximum of the density on a bond between two like atoms of a non-metal or metalloid to those atoms.", "Electrons between the atoms, as in an electride, count as an atom's unless the density has a maximum there.", "The values leave out spin–orbit coupling.", "The remaining notes are on the crystal's structure and ground state.", "r²SCAN leaves the 4f electron of trivalent Ce at the Fermi level, which can make an insulator a metal. A partly filled 4f shell has several states in r²SCAN, and a calculation can end in one that is up to 0.1 eV per atom above the lowest. r²SCAN puts Eu's filled 4f levels too high, which narrows the gap of a compound of divalent Eu or closes it, and its volume can be 5% too small.", "r²SCAN can give a metal moments that are too large, or that the real one lacks, and can choose the wrong order."], "caution": "The crystal's structure or ground state is in some doubt; see the notes after the results.", "structure": {"cell": {"a": 4.398, "b": 4.39, "c": 17.228}, "sites": [["Ce", "2a", 0, 0, 0], ["Eu", "2b", 0.5, 0, 0.2171], ["Pt", "2a", 0, 0, 0.7896], ["Pt", "2b", 0.5, 0, 0.4316], ["Ge", "2a", 0, 0, 0.3602], ["Ge", "2a", 0, 0, 0.6468], ["Ge", "2b", 0.5, 0, 0.5736], ["Ge", "2b", 0.5, 0, 0.859]], "relaxed_in": "r²SCAN", "starting_structure": "a calculated one from the Open Quantum Materials Database"}, "values": {"mean_charges_e": {"Ce": 1.58, "Eu": 1.41, "Pt": -1.27, "Ge": -0.11}, "charges_of_unlike_sites_e": {"Pt1": -1.24, "Pt2": -1.3, "Ge1": 0.31, "Ge2": -0.54, "Ge3": -0.52, "Ge4": 0.31}, "mean_basin_volumes_Å3": {"Ce": 21.5, "Eu": 19.7, "Pt": 23.4, "Ge": 19.6}}, "ground_state": {"method": "r²SCAN", "program": "our DFT code", "energy_above_hull_meV_per_atom": 2, "magnetic_order": "antiferromagnetic", "kind_of_order_is_decided_in_this_method": false}, "notes_on_the_results": {"notes": ["The remaining notes are on the crystal's structure and ground state.", "The magnetic order is undecided, since the lowest states are too close to rank with confidence.", "A further run with spin–orbit coupling ended with markedly other moments than the ground state's, which may or may not be the coupling's doing."]}, "run_times": {"this_property": ["Our DFT code, r²SCAN single point with Bader charges, with its SCF unconverged (16 atoms, 294 k-points, spin-polarised): 17 min on 16 vCPUs (Intel Xeon).", "Our DFT code, r²SCAN single point with Bader charges (16 atoms, 294 k-points, spin-polarised): 35 min on 16 vCPUs (AMD EPYC).", "Together these used 14 vCPU-hours."]}}